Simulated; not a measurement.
{"formula": "CuHg2GaS4", "space_group": "I-4", "property": "point defect", "of": {"defect": "Cu on Hg's site", "site": ["Hg", "2b", 0, 0, 0.5]}, "method": {"name": "r²SCAN supercell at one k-point, searched from several starting structures in PBEsol, corrected for its size, and set against HSE06's band edges", "program": "VASP 6.6.1, with our DFT code for the band edges and the permittivity, and pydefect 0.10.1 for the correction", "known_error": "This sort of defect wasn't checked systematically, but donors' levels deeper than 0.1 eV were 0.4 eV from measured ones on average, and anion vacancies' 0.6 eV; formation energies were 0.5 eV off for Schottky and Frenkel pairs, nearly all in halides, and a like calculation of neutral oxygen vacancies was 0.8 eV off."}, "notes": ["Where Cu has a partly filled d or f shell, its levels are less sure, since r²SCAN misplaces such a shell.", "The remaining notes are on the crystal's structure and ground state.", "r²SCAN puts Cu's and Ag's filled d levels too high, so such a compound's gap is typically 0.6 to 1.1 eV too narrow, and can close."], "caution": "Some of these results are doubtful; see the notes after them.", "values": {"host_band_gap_eV": 0.98, "stable_charges": [0, -1], "transition_levels": [{"charges": "0/-1", "above_valence_band_eV": 0.12, "below_conduction_band_eV": 0.86, "kind": "probably a shallow acceptor"}], "formation_energy_with_fermi_level_at_valence_band_top_eV": {"0": 0.72, "-1": 0.83}, "formation_energy_with_fermi_level_in_mid_gap_eV": 0.34, "growth_for_these_energies": {"favours_the_defect": "most", "chemical_potentials_from_elements_at_0_K_eV": {"Cu": -0.66, "Hg": -0.48}, "in_equilibrium_with": ["the phases into which the crystal would decompose, in its place", "solid HgS from the Materials Project", "solid Cu₂GaS₃ from Alexandria"]}, "opposite_growth": {"chemical_potentials_from_elements_at_0_K_eV": {"Cu": -0.48, "Hg": 0.0}, "in_equilibrium_with": ["the phases into which the crystal would decompose, in its place", "elemental Hg", "solid HgS from the Materials Project", "solid HgGa₂S₄ from the Materials Project"], "adds_to_formation_energy_eV": 0.3}, "unpaired_electrons": {"0": 1, "-1": 0}}, "structure": {"cell": {"a": 5.661, "c": 10.972}, "sites": [["Cu", "2a", 0, 0, 0], ["Hg", "2b", 0, 0, 0.5], ["Hg", "2c", 0, 0.5, 0.25], ["Ga", "2d", 0, 0.5, 0.75], ["S", "8g", 0.2075, 0.2506, 0.8758]], "relaxed_in": "r²SCAN", "starting_structure": "a calculated one from the Alexandria database"}, "ground_state": {"method": "r²SCAN", "program": "our DFT code", "energy_above_hull_meV_per_atom": 17, "magnetic_order": "none"}, "notes_on_the_results": {"notes": ["Charges from +1 to −3 were calculated, in a supercell of 48 atoms whose images lie 10.5 Å apart. There, at one mean-value k-point, away from Γ, VASP relaxed 14 defect structures with PBEsol, and then, with r²SCAN, the best at each charge that the defect held. A relaxation stops, often at its first step in the second functional, once it is predicted to gain under 4 meV more in the first or 8 meV in the second, and that gain is counted. One that runs out of steps may have up to 50 meV left. The size correction (after Kumagai and Oba) uses a static permittivity of 16 to 21 by axis, from our DFT code's perturbation theory with r²SCAN. That functional gives this crystal a direct gap of only 0.18 eV, so the permittivity is a rough one, from a coarse k-mesh that avoids the points of high symmetry. Of two sites it is on the one that is lowest at a charge of −1, by 0.05 eV in PBEsol. Its other charges were started only there, and on another site its levels may differ.", "Aligned by the mean electrostatic potential, HSE06's valence-band top lies 0.58 eV below r²SCAN's, and its conduction-band bottom 0.21 eV above r²SCAN's, whose gap is 0.19 eV with the supercell's settings. These values leave out spin–orbit coupling, which narrows the ground state's gap by 0.04 eV. Unless it is said below, a deep level stays put while those edges move, so its depth changes by that edge's shift.", "At a charge of 0 the hole has a wide orbital made of the band's own states, so that hole's energy is counted from the valence-band top, and moves with it from r²SCAN to HSE06.", "At a charge of −1, it has 4 S at 2.33 Å, where Hg had 4 S at 2.57 Å. At a charge of 0, with one unpaired electron and 43% of the atoms' spin on four Cu, it has 4 S at 2.34 Å, where Hg had 4 S at 2.57 Å.", "These energies put the crystal 17 meV per atom above its competing phases of other formulas, which is within the functional's error, so it is taken as level with them, which narrows the chemical potentials' range or fixes them.", "With the Fermi level at the valence-band top, the formation energy is 0.95 eV at a charge of +1. By these runs that charge is never stable, and in a larger cell the defect may not keep it.", "With the Fermi level less than 0.15 eV below the conduction-band bottom its energy is below zero, so it would form until it had pushed the Fermi level back.", "The level (0/−1) is probably shallow, since nearly all of its depth is the correction for the cell's size. Places off the site weren't searched at a charge of −1, and so small an ion may lie lower at one. Only the nearest neighbours are listed, so longer bonds may be left out."]}, "run_times": {"this_property": ["Our DFT code, r²SCAN single point (8 atoms, 4×4×4 k-mesh): 7 s on 4 vCPUs (AMD EPYC).", "Our DFT code, HSE06 single point, 2 runs (8 atoms, 5×5×5 k-mesh): 52 to 75 s each on 16 vCPUs (AMD EPYC).", "Our DFT code, HSE06 single point with band energies (8 atoms, 5×5×5 k-mesh, bands at 3 k-points): 89 s on 16 vCPUs (AMD EPYC).", "Our DFT code, r²SCAN single point with band energies (8 atoms, 5×5×5 k-mesh, bands at 4 k-points): 8 s on 4 vCPUs (AMD EPYC).", "Our DFT code, r²SCAN DFPT permittivity and Born charges with their ground state (8 atoms, 4×4×4 k-mesh): 1.9 min on 16 vCPUs (AMD EPYC).", "Our DFT code, r²SCAN DFPT Γ-point phonons with their ground state (8 atoms, 4×4×4 k-mesh): 7.2 min on 16 vCPUs (AMD EPYC).", "pydefect, finite-size charge corrections, 14 runs: 2 to 3 s each on 4 vCPUs (Intel Xeon), summing to 31 s.", "Its runs, timed or not, include those on the perfect crystal, and any on an element, but not those behind its hull of competing phases."]}}